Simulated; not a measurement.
{"formula": "Na2CoGaO4", "space_group": "R-3m", "property": "spin–orbit splittings at the band edges", "method": {"name": "r²SCAN with spin–orbit coupling", "program": "dft", "known_error": "In our tests on 11 semiconductors with no atom heavier than tellurium, r²SCAN's split-off energies were typically 5% under the measured ones (in Carrier and Wei, arXiv:cond-mat/0403409), while its gaps are usually too narrow, and its spin splittings have had only one test against measurement (Sakano et al., arXiv:1205.3005)."}, "notes": ["The bands, and so the gap, were made self-consistent with spin–orbit coupling, with no atom moved.", "The crystal has an inversion, which with time reversal keeps every level twofold, so no band's spins are split.", "Coordinates of k are in the reciprocal axes of the conventional cell.", "The remaining notes are on the crystal's structure and ground state.", "In a compound of low-spin Fe, Co or Ni without moments, the gap in r²SCAN+U can be too wide as well as too narrow."], "structure": {"cell": {"a": 2.93, "c": 31.448}, "sites": [["Na", "6c", 0, 0, 0.2518], ["Co", "3a", 0, 0, 0], ["Ga", "3b", 0, 0, 0.5], ["O", "6c", 0, 0, 0.1327], ["O", "6c", 0, 0, 0.3643]], "relaxed_in": "r²SCAN+U (U = 2.3 eV on Co)", "starting_structure": "a calculated one, made by putting other elements into a structure from the Materials Project or the Crystallography Open Database and relaxing it with the learned potential PET-OMat"}, "values": {"r²SCAN_gap_without_the_coupling_eV": 1.92, "r²SCAN_gap_with_the_coupling_eV": 1.91, "valence_top_at": "near k = (0, 0.15, 1.17)", "conduction_bottom_at": "near k = (0, 0.27, 0.67)", "valence_spin_splitting_meV": 0, "valence_spin_splitting_coefficient_α_eV_Å": 0, "conduction_spin_splitting_meV": 0, "conduction_spin_splitting_coefficient_α_eV_Å": 0}, "ground_state": {"method": "r²SCAN+U", "program": "dft", "energy_above_hull_meV_per_atom": 14, "magnetic_order": "none"}, "notes_on_the_results": {"notes": ["Without the coupling, neither edge is a threefold level that lies clear of the other bands, so no split-off energy is given."]}, "run_times": {"this_property": ["r²SCAN single point, 2 runs (8 atoms): 3 s (128 k-points) and 4 s (675 k-points) on 4 vCPUs (AMD EPYC).", "r²SCAN single point with band energies, 3 runs (8 atoms, 128 k-points): from 3 s (bands at 23 k-points) to 4 s (bands at 90 k-points) on 4 vCPUs (AMD EPYC), summing to 10 s.", "r²SCAN+SOC single point with band energies (8 atoms, 128 k-points, with a search for the band edges over many further k-points): 4 s on 16 vCPUs (AMD EPYC).", "Together these used 2.2 vCPU-minutes."]}}